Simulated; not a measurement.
{"material": "amorphous SiO₂/largely crystalline HfO₂ with an oxide layer of 50% B and 50% Ca", "family": "dipole layers between amorphous silica and largely crystalline hafnia", "design": {"dopant": "Ca", "codopant": "B", "share": 50}, "added_cations_1e14_per_cm2": {"B": 3.63, "Ca": 3.63}, "method": "Learned potentials made this structure. NEP89 quenched the two films, and PET-MAD relaxed them, and then, with every mass set to 25 u, melted the middle of the stack at 5000 K, held it at 3200 K for 4.5 ps, cooled it to 1400 K in 9 ps and then to 100 K, and relaxed it. r²SCAN at 500 eV (PAW, Γ point, dipole correction) then relaxed it for up to 12 steps, towards 0.12 eV/Å. Atoms tagged 0 stayed where the potentials put them, and those tagged 2 moved as one body. The undoped stacks' and crystalline oxides' values were calculated beforehand in the DFT code, with the same PAW files. A threshold shift is the vacuum step of a blank, which is the same stack with a layer of HfO₂, less this stack's.", "check_against_measurements": "This method missed its check: for six elements, differences between mean shifts were 0.32 V off, where 0.25 was allowed and predicting no change gives 0.44. That supports a large change's direction, and not its size. The other quantities are unchecked. No measured shift was compared for B. No measured shift was compared for Ca.", "limits": "There is no silicon channel, gate metal or fixed charge, and the layer was put at the interface by hand. The potentials have no explicit long-range electrostatics. PET-MAD's energies favour large dipoles more than r²SCAN's do, so it probably exaggerates differences between layers. The slab's free faces can set its gap. The melt's height is fixed by an assumed volume for each oxide, which the added thickness mostly repeats.", "note": "This is one small glass. Its step scatters from glass to glass by 0.6 to 1.2 V, depending on the layer, so only the mean of many is a prediction. A state's shares are as the DFT code divides it among the atoms, and another division would give other shares.", "zero_of_the_shifts": "The blank only adds HfO₂ to HfO₂, which should shift nothing, yet its vacuum step lies 0.26 ± 0.05 V from that of the stack with no layer, for an unknown cause. So the zero of these shifts is unsure by about that much, and those from the blank were mostly more negative than the measured ones.", "threshold_shift_of_all_cells_V": {"mean": -0.657, "standard_error": 0.076, "cells": 128, "mean_from_the_stack_with_no_layer": -0.392}, "r2SCAN": {"vacuum_step_hafnia_less_silica_eV": -1.871, "slab_gap_eV": 3.953, "highest_filled_state_shares": {"O": 0.93, "Si": 0.05, "Hf": 0.0, "Ca": 0.02, "B": 0.0}, "lowest_empty_state_shares": {"O": 0.39, "Si": 0.0, "Hf": 0.61, "Ca": 0.0, "B": 0.0}, "threshold_shift_V": 0.489, "largest_force_left_eV_per_angstrom": 0.081, "dopants": {"B": {"effective_coordination_number": 2.97, "oxygen_bond_angstrom": 1.379, "share_of_its_oxygens_on_Si": 0.0, "share_of_its_oxygens_on_Hf": 0.73}, "Ca": {"effective_coordination_number": 4.56, "oxygen_bond_angstrom": 2.362, "share_of_its_oxygens_on_Si": 0.29, "share_of_its_oxygens_on_Hf": 0.65}}, "Si_O_Si_bridges": 44, "oxygens_on_one_Si": 8, "O_O_bonds": 0}, "structure_from_the_learned_potentials": {"cell_angstrom": [10.5, 10.5, 29.0], "elements": "O O O O O O O O Si O Si O O O Si O Si O O Si O Si O O Si Si Si O O O Si O O O Si O Si O O O Si O O O O O O O O Si Si Si Si O Si O O O O Si O O Si O Si O Si O O O Si Si Hf O O Hf Hf O O O O Hf O O O O O Hf O Hf O O O O Hf O O Hf O Hf O Hf O O O O O O Hf O O O O Hf Hf Hf O Hf O O Hf O O O Hf O Hf O O O Hf Hf O O Hf O Hf O O O Hf O Hf O Ca O O Ca O B O O B Ca O O B B Ca O O O", "tags": "001010101101101100101000000111100101010101101000101000101111001110101011212122221212212111121121211212122211222212112122112122122122112111121211111111111111111111", "positions_angstrom": [[5.346, 7.885, 5.65], [6.791, 5.822, 6.051], [8.573, 9.598, 9.878], [0.037, 2.566, 6.866], [6.384, 6.203, 12.161], [3.437, 4.273, 8.285], [9.33, 7.018, 10.472], [1.665, 0.792, 5.898], [3.867, 9.18, 11.411], [7.744, 1.569, 10.552], [1.586, 2.216, 6.66], [7.291, 4.903, 10.093], [1.474, 10.346, 9.959], [2.336, 8.826, 7.396], [8.456, 0.647, 9.423], [1.626, 2.722, 10.115], [7.77, 0.373, 6.499], [4.191, 5.452, 6.027], [6.987, 3.534, 12.301], [1.474, 7.513, 7.873], [3.495, 2.659, 12.763], [8.383, 5.905, 6.32], [7.542, 0.557, 8.094], [5.347, 9.317, 7.847], [9.937, 8.491, 6.11], [5.214, 8.133, 8.961], [2.143, 9.734, 6.035], [8.887, 5.244, 12.237], [5.133, 8.595, 12.263], [4.004, 8.624, 9.884], [0.747, 1.312, 10.164], [5.153, 6.782, 8.046], [8.458, 3.424, 8.185], [3.694, 0.271, 11.467], [2.932, 2.97, 9.1], [5.692, 1.412, 12.177], [5.375, 6.476, 6.449], [7.823, 8.459, 12.108], [8.534, 5.994, 7.945], [2.427, 8.591, 11.819], [9.028, 3.075, 6.688], [8.817, 8.921, 16.24], [9.921, 4.696, 9.865], [8.937, 9.77, 6.2], [0.968, 5.673, 11.846], [9.098, 7.178, 5.574], [3.725, 9.862, 5.594], [1.899, 6.135, 7.093], [9.95, 1.239, 9.175], [8.52, 4.809, 9.056], [6.41, 7.759, 11.687], [2.922, 4.879, 6.854], [5.168, 9.394, 6.218], [10.449, 7.977, 7.565], [9.005, 8.504, 10.974], [0.84, 8.941, 5.331], [6.387, 7.86, 10.051], [0.173, 1.374, 11.666], [10.447, 8.978, 11.524], [7.267, 9.209, 16.349], [6.382, 10.398, 5.785], [2.355, 1.893, 8.047], [1.327, 8.854, 10.645], [4.159, 2.514, 10.097], [7.214, 1.947, 12.027], [8.192, 1.866, 5.991], [4.177, 1.82, 11.604], [2.261, 3.598, 6.062], [1.474, 7.651, 9.516], [8.988, 4.465, 5.836], [10.067, 5.688, 11.165], [7.378, 4.983, 11.721], [3.899, 2.396, 23.244], [0.671, 3.621, 16.236], [2.61, 4.149, 23.614], [5.248, 7.566, 17.737], [1.234, 4.148, 22.144], [0.112, 9.398, 21.847], [7.891, 5.891, 21.653], [7.886, 9.393, 21.652], [3.838, 6.583, 16.728], [3.896, 9.396, 23.244], [8.919, 5.335, 17.379], [5.365, 5.897, 21.846], [5.05, 7.646, 23.665], [6.709, 2.422, 17.883], [2.638, 9.396, 21.661], [10.071, 0.88, 13.393], [6.919, 9.222, 18.056], [0.156, 4.09, 18.245], [4.233, 1.291, 19.088], [7.856, 7.645, 23.605], [9.518, 10.487, 19.318], [1.456, 9.587, 17.765], [1.233, 7.649, 22.146], [5.076, 2.785, 16.232], [2.605, 0.646, 23.615], [2.734, 9.234, 19.416], [1.492, 7.742, 20.001], [3.902, 5.896, 23.242], [1.688, 2.552, 18.204], [6.485, 4.148, 22.139], [4.34, 9.443, 18.033], [10.296, 7.649, 23.669], [5.052, 4.147, 23.666], [2.608, 7.649, 23.617], [2.0, 7.765, 15.709], [9.241, 4.301, 19.739], [9.144, 9.396, 23.236], [2.642, 5.9, 21.66], [0.114, 2.398, 21.848], [5.36, 9.398, 21.849], [1.4, 4.201, 20.077], [9.146, 2.397, 23.237], [5.733, 0.518, 18.092], [0.46, 0.846, 18.31], [5.048, 0.648, 23.668], [3.006, 2.67, 19.647], [7.854, 0.649, 23.601], [10.295, 0.647, 23.665], [1.798, 9.79, 15.62], [6.866, 0.678, 19.864], [7.857, 4.15, 23.614], [6.714, 7.564, 20.061], [6.478, 0.648, 22.136], [7.888, 2.405, 21.653], [8.177, 9.137, 19.636], [0.117, 5.899, 21.852], [10.299, 4.146, 23.667], [1.688, 0.586, 19.976], [1.231, 0.648, 22.144], [9.146, 5.895, 23.239], [0.428, 2.456, 14.236], [1.292, 5.757, 17.949], [6.48, 7.648, 22.135], [3.391, 0.142, 15.206], [2.554, 5.95, 19.512], [0.53, 9.891, 14.128], [6.559, 0.187, 16.119], [2.64, 2.394, 21.662], [7.957, 5.914, 19.563], [5.362, 2.398, 21.848], [7.959, 2.611, 19.549], [9.514, 2.332, 18.235], [10.354, 7.466, 17.175], [6.176, 8.069, 15.989], [8.091, 1.242, 13.186], [1.889, 4.265, 13.212], [2.681, 5.555, 14.958], [6.242, 3.158, 16.788], [3.758, 4.378, 18.938], [6.746, 4.151, 20.031], [7.588, 5.184, 17.08], [5.113, 1.213, 14.539], [0.621, 1.158, 16.219], [3.926, 7.426, 19.382], [2.828, 6.661, 15.716], [0.568, 2.432, 15.613], [3.22, 4.16, 16.631], [9.199, 7.496, 19.187], [6.739, 6.01, 17.838], [7.033, 4.198, 16.318]]}, "structure_after_r2SCAN": {"cell_angstrom": [10.5, 10.5, 29.0], "elements": "O O O O O O O O Si O Si O O O Si O Si O O Si O Si O O Si Si Si O O O Si O O O Si O Si O O O Si O O O O O O O O Si Si Si Si O Si O O O O Si O O Si O Si O Si O O O Si Si Hf O O Hf Hf O O O O Hf O O O O O Hf O Hf O O O O Hf O O Hf O Hf O Hf O O O O O O Hf O O O O Hf Hf Hf O Hf O O Hf O O O Hf O Hf O O O Hf Hf O O Hf O Hf O O O Hf O Hf O Ca O O Ca O B O O B Ca O O B B Ca O O O", "tags": "001010101101101100101000000111100101010101101000101000101111001110101011212122221212212111121121211212122211222212112122112122122122112111121211111111111111111111", "positions_angstrom": [[5.346, 7.885, 5.65], [6.791, 5.822, 6.051], [8.552, 9.644, 9.935], [0.037, 2.566, 6.866], [6.356, 6.238, 12.153], [3.437, 4.273, 8.285], [9.268, 7.042, 10.497], [1.665, 0.792, 5.898], [3.852, 9.196, 11.391], [7.662, 1.601, 10.554], [1.586, 2.216, 6.66], [7.28, 4.91, 10.081], [1.436, 10.363, 9.966], [2.336, 8.826, 7.396], [8.42, 0.679, 9.447], [1.619, 2.738, 10.106], [7.77, 0.373, 6.499], [4.191, 5.452, 6.027], [6.874, 3.581, 12.285], [1.474, 7.513, 7.873], [3.451, 2.652, 12.795], [8.383, 5.905, 6.32], [7.542, 0.557, 8.094], [5.347, 9.317, 7.847], [9.937, 8.491, 6.11], [5.214, 8.133, 8.961], [2.143, 9.734, 6.035], [8.844, 5.229, 12.237], [5.113, 8.626, 12.253], [3.995, 8.626, 9.873], [0.729, 1.335, 10.185], [5.153, 6.782, 8.046], [8.458, 3.424, 8.185], [3.668, 0.287, 11.447], [2.932, 2.97, 9.1], [5.645, 1.429, 12.237], [5.375, 6.476, 6.449], [7.801, 8.487, 12.139], [8.534, 5.994, 7.945], [2.418, 8.608, 11.806], [9.028, 3.075, 6.688], [8.674, 9.171, 16.308], [9.91, 4.724, 9.882], [8.937, 9.77, 6.2], [0.92, 5.743, 11.864], [9.098, 7.178, 5.574], [3.725, 9.862, 5.594], [1.899, 6.135, 7.093], [9.913, 1.285, 9.227], [8.52, 4.809, 9.056], [6.395, 7.796, 11.688], [2.922, 4.879, 6.854], [5.168, 9.394, 6.218], [10.449, 7.977, 7.565], [8.987, 8.534, 11.011], [0.84, 8.941, 5.331], [6.389, 7.887, 10.053], [0.2, 1.436, 11.706], [10.443, 8.967, 11.539], [7.131, 9.49, 16.423], [6.382, 10.398, 5.785], [2.355, 1.893, 8.047], [1.304, 8.862, 10.642], [4.148, 2.532, 10.12], [7.147, 1.997, 12.032], [8.192, 1.866, 5.991], [4.144, 1.829, 11.62], [2.261, 3.598, 6.062], [1.461, 7.656, 9.516], [8.988, 4.465, 5.836], [10.02, 5.723, 11.18], [7.333, 5.009, 11.706], [3.788, 2.654, 23.37], [0.26, 3.79, 16.375], [2.499, 4.407, 23.74], [5.008, 7.83, 17.659], [1.123, 4.406, 22.27], [0.0, 9.656, 21.974], [7.78, 6.149, 21.78], [7.775, 9.651, 21.779], [3.639, 6.83, 16.649], [3.785, 9.654, 23.371], [8.61, 5.521, 17.506], [5.254, 6.155, 21.972], [4.939, 7.904, 23.791], [6.588, 2.698, 17.979], [2.527, 9.654, 21.788], [10.047, 1.102, 13.443], [6.78, 9.485, 18.122], [-0.032, 4.295, 18.374], [4.146, 1.572, 19.233], [7.745, 7.903, 23.732], [9.48, 10.542, 19.341], [1.389, 9.81, 17.852], [1.122, 7.907, 22.272], [4.859, 2.89, 16.393], [2.494, 0.904, 23.742], [2.602, 9.466, 19.503], [1.37, 7.988, 20.133], [3.79, 6.154, 23.368], [1.566, 2.811, 18.245], [6.374, 4.406, 22.265], [4.209, 9.72, 18.129], [10.185, 7.907, 23.795], [4.941, 4.405, 23.793], [2.497, 7.907, 23.743], [1.694, 7.905, 15.756], [9.06, 4.571, 19.852], [9.033, 9.654, 23.363], [2.53, 6.158, 21.787], [0.003, 2.657, 21.974], [5.249, 9.656, 21.975], [1.242, 4.418, 20.198], [9.035, 2.655, 23.364], [5.606, 0.787, 18.178], [0.346, 1.048, 18.395], [4.936, 0.906, 23.795], [2.84, 2.891, 19.749], [7.743, 0.907, 23.728], [10.184, 0.905, 23.792], [1.609, 9.946, 15.683], [6.776, 0.922, 19.957], [7.746, 4.408, 23.741], [6.59, 7.831, 20.212], [6.366, 0.906, 22.263], [7.777, 2.663, 21.78], [8.014, 9.371, 19.729], [0.006, 6.157, 21.979], [10.188, 4.404, 23.794], [1.575, 0.863, 20.068], [1.12, 0.906, 22.27], [9.035, 6.153, 23.366], [0.428, 2.671, 14.319], [1.118, 5.956, 18.052], [6.369, 7.906, 22.262], [3.223, 0.217, 15.227], [2.37, 6.18, 19.629], [0.383, 10.055, 14.164], [6.427, 0.469, 16.201], [2.528, 2.652, 21.788], [7.749, 6.176, 19.659], [5.251, 2.656, 21.974], [7.78, 2.881, 19.683], [9.396, 2.501, 18.504], [10.107, 7.624, 17.192], [6.032, 8.369, 16.014], [8.077, 1.372, 13.19], [1.872, 4.355, 13.201], [2.382, 5.669, 15.04], [6.012, 3.379, 16.906], [3.578, 4.617, 19.036], [6.564, 4.418, 20.153], [7.282, 5.448, 17.186], [4.899, 1.391, 14.581], [0.438, 1.345, 16.295], [3.739, 7.634, 19.344], [2.546, 6.817, 15.731], [0.362, 2.632, 15.708], [3.029, 4.375, 16.767], [9.005, 7.705, 19.236], [6.476, 6.319, 17.94], [6.651, 4.504, 16.421]]}, "run_times": ["melt and quench of 2 cells with the learned potential PET-MAD, 64 runs (162 atoms): 2,116 to 6,489 s each on 4 vCPUs (AMD EPYC, Intel Xeon).", "r²SCAN relaxation, 128 runs (162 atoms): 113 to 1,052 s each on 16 vCPUs (AMD EPYC, Intel Xeon).", "HSE06 single point, 4 runs (162 atoms): 430 to 796 s each on 16 vCPUs (AMD EPYC, Intel Xeon)."]}